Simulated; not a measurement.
{"series": "The resistance of grain boundaries in CoSi2 (fluorite): symmetric tilt about [1-10]", "what_changes": "the tilt angle, which is 0° on (001). A member keeps its usual name, which may be another description of the same boundary.", "about": "These values are gathered from the members' own records, and the series may have further members that aren't given here. A pair of members is compared in the methods that have both. The methods disagree on it if two put it in opposite orders, each by more than any stated margin, and it's otherwise too close to tell if one is within that margin. Signs are counted likewise. A percentage is null where the mean size is within the margin. Agreement between methods doesn't show that they're right.", "quantities": [{"quantity": "the specific resistance at 300 K, in fΩ m²", "methods_and_checks": ["Landauer transmission from plane-wave DFT, in r²SCAN, PBEsol and LAK (the meta-GGA of Lebeda, Aschebrock and Kümmel), across one flat, ordered boundary that r²SCAN relaxed from potentials' proposals. The resistance leaves out the perfect crystals' ballistic one. We found no usable measurement of the resistance of a boundary or fault in such a compound. On elemental metals' clean boundaries this method missed its lab check, as in earlier studies, since real polycrystals resisted up to several times as much."], "members": [{"member": "Σ83 (119)[1-10] symmetric tilt boundary, at 17.9°", "note": "A lower candidate was set aside, since its grains had distorted to their middles or its relaxation hadn't ended. In the transmission's longer slab r²SCAN leaves a force of 0.12 eV/Å on a relaxed atom.", "r²SCAN": 1.28, "PBEsol": 1.25, "LAK": 1.31}, {"member": "Σ51 (117)[1-10] symmetric tilt boundary, at 22.8°", "note": "The bicrystal in which it was searched was distorted even in its grains' middles, so thicker grains may have another form.", "r²SCAN": 1.96, "PBEsol": 1.88, "LAK": 2.05}, {"member": "Σ27 (115)[1-10] symmetric tilt boundary, at 31.6°", "r²SCAN": 1.33, "PBEsol": 1.32, "LAK": 1.35}, {"member": "Σ9 (114)[1-10] symmetric tilt boundary, at 38.9°", "r²SCAN": 1.61, "PBEsol": 1.59, "LAK": 1.64}, {"member": "Σ11 (113)[1-10] symmetric tilt boundary, at 50.5°", "r²SCAN": 1.96, "PBEsol": 1.85, "LAK": 2.05}, {"member": "Σ67 (337)[1-10] symmetric tilt boundary, at 62.4°", "note": "Few or none of the search's random starts led straight to this form, so a lower one may well exist. The bicrystal in which it was searched was distorted even in its grains' middles, so thicker grains may have another form. An atom moved by 0.2 Å in the last relaxation, so this form differs from the bicrystal's.", "r²SCAN": 1.46, "PBEsol": 1.38, "LAK": 1.53}, {"member": "Σ3 (112)[1-10] symmetric tilt boundary, at 70.5°", "r²SCAN": 1.73, "PBEsol": 1.63, "LAK": 1.83}, {"member": "Σ43 (335)[1-10] symmetric tilt boundary, at 80.6°", "r²SCAN": 3.04, "PBEsol": 2.89, "LAK": 3.19}, {"member": "Σ17 (223)[1-10] symmetric tilt boundary, at 86.6°", "note": "Its disturbed atoms lie in separate layers, or spread over more than 9 Å, so it may include a fault beside the named boundary, and its values are those of the whole. Few or none of the search's random starts led straight to this form, so a lower one may well exist. The bicrystal in which it was searched was distorted even in its grains' middles, so thicker grains may have another form. Most of that bicrystal's atoms fit neither grain, so this is a wide layer, whose form may depend on the cell.", "r²SCAN": 2.7, "PBEsol": 2.6, "LAK": 2.81}, {"member": "Σ59 (553)[1-10] symmetric tilt boundary, at 134.0°", "note": "Few or none of the search's random starts led straight to this form, so a lower one may well exist.", "r²SCAN": 3.51, "PBEsol": 3.28, "LAK": 3.68}, {"member": "Σ9 (221)[1-10] symmetric tilt boundary, at 141.1°", "r²SCAN": 1.97, "PBEsol": 1.88, "LAK": 2.05}, {"member": "Σ19 (331)[1-10] symmetric tilt boundary, at 153.5°", "r²SCAN": 1.14, "PBEsol": 1.12, "LAK": 1.15}, {"member": "Σ51 (551)[1-10] symmetric tilt boundary, at 163.9°", "note": "Its disturbed atoms lie in separate layers, or spread over more than 9 Å, so it may include a fault beside the named boundary, and its values are those of the whole. Few or none of the search's random starts led straight to this form, so a lower one may well exist. The bicrystal in which it was searched was distorted even in its grains' middles, so thicker grains may have another form.", "r²SCAN": 2.12, "PBEsol": 2.02, "LAK": 2.22}], "agreement": {"margin": 0.02, "all methods": {"on_each_member's_sign": {"agree": 13, "disagree": 0}, "on_each_pair's_order": {"agree": 75, "disagree": 0, "too_close_to_tell": 3}}, "PBEsol against r²SCAN": {"on_each_member's_sign": {"agree": 13, "disagree": 0}, "on_each_pair's_order": {"agree": 75, "disagree": 0, "too_close_to_tell": 3}, "mean_difference": -0.0862, "mean_absolute_difference_as_percent_of_the_mean_size": 4.3, "mean_absolute_difference_in_changes_between_members_as_percent_of_their_mean_size": 8.3}, "LAK against r²SCAN": {"on_each_member's_sign": {"agree": 13, "disagree": 0}, "on_each_pair's_order": {"agree": 75, "disagree": 0, "too_close_to_tell": 3}, "mean_difference": 0.0808, "mean_absolute_difference_as_percent_of_the_mean_size": 4.1, "mean_absolute_difference_in_changes_between_members_as_percent_of_their_mean_size": 7.0}}}]}